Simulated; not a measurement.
{"formula": "VRhPdCu", "space_group": "P4mm", "property": "orbital make-up of the electronic states", "method": {"name": "r²SCAN, with Löwdin's projections of the states", "program": "our DFT code", "known_error": "In our tests on 61 crystals, our DFT code and VASP agreed within 0.05 eV on a centre and 1 point on a share nine times in ten, but another choice of orbitals often changes a share by 10 to 60% of itself, and typically moves a centre by 0.1 eV, or by 0.3 for an early metal's d and 0.7 for a metal's p."}, "notes": ["Our DFT code projects the states on free atoms' orbitals, made orthogonal by Löwdin's method, and our own script averages over energy, so counts and shares are approximate.", "A shell's centre is the mean energy of the middle 80% of its filled states, over all its element's atoms, and its marks are the means around their 10% and 90% points. Its count includes its share of the bonds, so a formally empty shell has one too.", "Energies are from the Fermi level, and states are counted down to −12 eV, or −17 for V 3d. A shell may have gaps between its marks, so its centre is a mean and needn't be a level. Weight in a distant band can pull a mark far out, and the centre too.", "Densities of states are of both spins, and are converged to about 5%, except beside narrow peaks and in dips. Those at the Fermi level are averaged over about 0.1 eV, so beside a steep edge they take in its tail.", "The rest of the states lies in shells that aren't named, such as most elements' outer s, or in no orbital, as between the atoms. Most metals' empty p shells aren't projected on, so their neighbours' counts and shares take in part of that weight.", "The remaining notes are on the crystal's structure and ground state.", "r²SCAN can give a metal moments that are too large, or that the real one lacks, and can choose the wrong order."], "values": {"filled_shells": {"V 3d": {"electrons_per_atom": 3.7, "centre_eV": -2.52, "lower_mark_eV": -4.9, "upper_mark_eV": -0.3}, "Rh 4d": {"electrons_per_atom": 8.3, "centre_eV": -3.26, "lower_mark_eV": -5.1, "upper_mark_eV": -1.1}, "Pd 4d": {"electrons_per_atom": 9.3, "centre_eV": -3.57, "lower_mark_eV": -5.2, "upper_mark_eV": -1.5}, "Cu 3d": {"electrons_per_atom": 9.7, "centre_eV": -2.62, "lower_mark_eV": -4.4, "upper_mark_eV": -1.4}}, "states_at_the_fermi_level_per_eV_per_atom": 0.34, "mean_states_per_eV_per_atom_in_ranges_from_the_fermi_level": {"−1.5 to 0 eV": 0.88, "−0.3 to 0 eV": 0.59, "0 to 0.3 eV": 0.6, "0 to 1.5 eV": 1.05}, "shares_at_the_fermi_level_percent": {"V 3d": 55, "Rh 4d": 15, "Pd 4d": 11, "Cu 3d": 4, "the rest": 15}, "states_at_the_fermi_level_per_eV_per_atom_of_its_element": {"V 3d": 0.75, "Rh 4d": 0.2, "Pd 4d": 0.15, "Cu 3d": 0.053}}, "structure": {"cell": {"a": 3.097, "c": 5.627}, "sites": [["V", "1a", 0, 0, 0], ["Rh", "1b", 0.5, 0.5, 0.2236], ["Pd", "1b", 0.5, 0.5, 0.7256], ["Cu", "1a", 0, 0, 0.4791]], "relaxed_in": "r²SCAN", "starting_structure": "a calculated one from the Alexandria database"}, "ground_state": {"method": "r²SCAN", "program": "our DFT code", "energy_above_hull_meV_per_atom": 57, "magnetic_order": "antiferromagnetic"}, "notes_on_the_results": {"notes": ["Within 1.5 eV of the Fermi level the density of states, per eV and atom and averaged over about 0.1 eV, is highest (1.80) at the lower end of that range. Within 1.5 eV of the Fermi level it is lowest (0.34) at the Fermi level."]}, "run_times": {"this_property": ["Our DFT code, r²SCAN single point with density of states (8 atoms, 484 k-points, 2,646-point k-mesh for the density of states, spin-polarised): 37 s on 16 vCPUs (AMD EPYC)."]}}